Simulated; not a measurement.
{"formula": "InCl", "space_group": "P2_13", "property": "the band gap in LAK, TASK, mTASK or HLE17, semilocal stand-ins for a hybrid", "method": {"name": "a meta-GGA made for gaps, starting from the crystal as relaxed in r²SCAN+rVV10", "program": "VASP 6.6.1", "settings": {"functional": "LAK"}, "run_in": "LAK", "in_general": "Each meta-GGA is self-consistent on the ground state's structure and magnetic order, without spin–orbit coupling. Against measured gaps, our mean signed errors for s–p semiconductors and for insulators over 4.5 eV were: TASK +0.1 and −0.5 eV, mTASK +0.4 and +0.5, LAK −0.2 and −2.4, HLE17 −0.3 and −1.7, and r²SCAN −0.6 and −2.5. All were low for oxides with empty d shells, and TASK averaged −0.7 in oxides and fluorides. VASP gives the levels, and our own scripts find the band edges. Any check in GPAW calls Libxc through a wrapper of our own for LAK and HLE17, and makes some of its PAW files afresh."}, "values": {"band_gap_in_LAK_in_eV": 2.44, "excess_of_the_least_direct_gap_over_the_band_gap_in_LAK_in_eV": 0}, "structure": {"cell": {"a": 12.148}, "sites": [["In", "4a", 0.0337, 0.0337, 0.0337], ["In", "4a", 0.4642, 0.4642, 0.4642], ["In", "12b", 0.0318, 0.7488, 0.7832], ["In", "12b", 0.0287, 0.7517, 0.285], ["Cl", "4a", 0.2068, 0.2068, 0.2068], ["Cl", "4a", 0.8025, 0.8025, 0.8025], ["Cl", "12b", -0.0055, 0.3041, 0.9433], ["Cl", "12b", 0.0156, 0.3054, 0.4393]], "relaxed_in": "r²SCAN+rVV10", "starting_structure": "a measured one from the Crystallography Open Database"}, "notes_on_the_results": {"notes": ["Band gap in LAK, by VASP, on the structure that r²SCAN+rVV10 gave: 2.44 eV, direct, at a point near k = (0.26, 0.01, 0.15). Here k is in the reciprocal axes of the conventional cell.", "Band gap in r²SCAN+rVV10 itself, by our DFT code in the ground state: 2.24 eV, indirect, from a point near k = (0.25, 0.19, 0) to a point near k = (0.28, 0, 0.06)."]}, "run_times": {"this_calculation": ["VASP, LAK ground state and band-edge search (64 atoms, 2×2×2 k-mesh): 8.8 h on 16 vCPUs (AMD EPYC)."]}}